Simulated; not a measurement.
{"formula": "Mo2Rh6Pt", "space_group": "Fmmm", "property": "relaxed structure and formation energy", "method": {"name": "r²SCAN", "program": "dft", "known_error": "On alloys and other crystals with few anions or none in our tests, it missed measured formation enthalpies by 0.05 eV per atom and volumes by 1.5% on average. Its competing phases and elements may have used any of our builds. Put on one zero, their energies agreed within 0.13 meV per atom in nine of ten, but about one magnetic run in fifty ended in another state."}, "notes": ["A learned potential took the relaxation's first steps, and DFT finished it. No distortion of lower symmetry was looked for, except any that an order of spins or orbitals brings, so the crystal may be unstable against one.", "The values with spin–orbit coupling rest on a further run, with no atom moved. All the others leave it out.", "The hull is built from a list of measured and predicted phases of these elements, in the same method. Most of those were relaxed by a learned potential and then loosely by DFT, which in a few left the potential's cell as it was.", "In our tests the cohesive energies of 22 transition metals missed by 0.4 eV per atom on average, and a compound carries its elements' errors in proportion.", "The states at the Fermi level are averaged over about 0.1 eV.", "A label such as Rh1 counts that element's sites, in the structure's order.", "The formation energy is relative to bcc Mo, fcc Rh and fcc Pt.", "Our list of phases has no other structure of this formula, so none was compared."], "values": {"formation_energy_eV_per_atom": -0.184, "energy_above_hull_meV_per_atom": 72, "cohesive_energy_eV_per_atom": 5.69, "band_gap_eV": 0.0, "states_at_fermi_level_per_eV_per_atom": 0.95, "unenhanced_sommerfeld_coefficient_mJ_per_K2_per_mol_of_atoms": 2.24, "density_g_per_cm3": 13.01, "volume_Å3_per_atom": 14.24, "magnetic_order": "none", "formation_energy_with_spin_orbit_eV_per_atom": -0.183, "band_gap_with_spin_orbit_eV": 0.0, "states_at_fermi_level_with_spin_orbit_per_eV_per_atom": 0.95, "dimensions_of_bonding": 3, "is_polar": false, "nearest_neighbours_Å": {"Mo–Rh": 2.67, "Rh–Pt": 2.7}, "neighbours": {"Mo": "8 Rh (2 at 2.67, 4 at 2.68 and 2 at 2.70 Å), 2 Pt at 2.72 Å and 2 Mo at 2.78 Å [cuboctahedron]", "Rh1": "2 Mo at 2.70 Å, 8 Rh (2 at 2.70, 4 at 2.76 and 2 at 2.77 Å) and 2 Pt at 2.72 Å [cuboctahedron]", "Rh2": "3 Mo (1 at 2.67 and 2 at 2.68 Å), 8 Rh at 2.68 to 2.79 Å and 1 Pt at 2.70 Å [cuboctahedron]", "Pt": "8 Rh (4 at 2.70 and 4 at 2.72 Å) and 4 Mo at 2.72 Å [cuboctahedron]"}, "shortest_distances_of_other_pairs_Å": {"Pt–Pt": 3.87}, "lowest_mixture_of_other_formulas": [{"formula": "MoRh3", "space_group": "P6_3/mmc", "share_of_atoms": 0.667, "formation_energy_eV_per_atom": -0.262, "structure_is_from": "the Materials Project"}, {"formula": "MoRh6Pt2", "space_group": "Fmm2", "share_of_atoms": 0.25, "formation_energy_eV_per_atom": -0.197, "structure_is_from": "our own calculations"}, {"formula": "MoPt2", "space_group": "Immm", "share_of_atoms": 0.083, "formation_energy_eV_per_atom": -0.387, "structure_is_from": "the Materials Project"}], "energy_above_that_mixture_meV_per_atom": 72}, "structure": {"cell": {"a": 3.871, "b": 11.408, "c": 11.612}, "sites": [["Mo", "8i", 0, 0, 0.3359], ["Rh", "8h", 0, 0.3326, 0], ["Rh", "16m", 0, 0.1618, 0.1699], ["Pt", "4a", 0, 0, 0]], "relaxed_in": "r²SCAN", "before_relaxation": {"source": "a calculated one from the Alexandria database", "space_group": "Fmmm", "cell": {"a": 3.906, "b": 11.513, "c": 11.728}, "sites": [["Mo", "8i", 0, 0, 0.336], ["Rh", "8h", 0, 0.3324, 0], ["Rh", "16m", 0, 0.1615, 0.1696], ["Pt", "4a", 0, 0, 0]]}}, "notes_on_the_results": {"notes": ["No lower state came from starting with parallel or opposed spins."]}, "run_times": {"relaxation_and_ground_state": ["The learned potential PET-MAD, first guess at the structure, which DFT may not use (9 atoms): 13 s on 4 vCPUs (AMD EPYC).", "r²SCAN single point, 18 runs (9 atoms): from 10 s (324 k-points, light settings) to 30 s (324 k-points, spin-polarised, light settings) on 4 vCPUs (Intel Xeon), summing to 6.1 min.", "r²SCAN single point, 3 runs (spin-polarised, light settings): from 16 s (9 atoms, 324 k-points) to 20 s (18 atoms, 160 k-points) on 16 vCPUs (Intel Xeon), summing to 53 s.", "r²SCAN relaxation (9 atoms, 375 k-points, 6 steps): 19 s on 16 vCPUs (Intel Xeon).", "r²SCAN single point with band energies (9 atoms, 375 k-points, bands at 259 k-points): 14 s on 16 vCPUs (Intel Xeon).", "r²SCAN single point with density of states (9 atoms, 192 k-points, 1,536-point k-mesh for the density of states): 11 s on 16 vCPUs (Intel Xeon).", "r²SCAN+SOC single point with density of states (9 atoms, 192 k-points, 1,536-point k-mesh for the density of states): 49 s on 16 vCPUs (Intel Xeon).", "Together these used 64 vCPU-minutes."]}}